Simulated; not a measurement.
{"series": "elimination from an adsorbed fragment, as the site's atoms change (reaction: SiH₂CH₃* → SiH* + CH₄(g); crystal: Si; face: (001)-2×1; cover of the other sites: H; site: the two atoms of one dimer)", "what_changes": "the site's atoms", "about": "These values are gathered from the members' own records, and the series may have further members that aren't given here. A pair of members is compared in the methods that have both. The methods disagree on it if two put it in opposite orders, each by more than any stated margin, and it's otherwise too close to tell if one is within that margin. Signs are counted likewise. A percentage is null where the mean size is within the margin. Agreement between methods doesn't show that they're right.", "quantities": [{"quantity": "the barrier from the lowest earlier minimum on the surface to the saddle, in eV", "methods_and_checks": ["Plane-wave PAW DFT on slabs in the DFT code, with no zero-point terms. A learned potential proposed the structures, r²SCAN+rVV10 converged them, and any other method is a single point on those. This sort of step hasn't been checked against measurements. Where 17 of our saddles' energies from the gas were set against experiments, mostly for small molecules on silicon and metals, r²SCAN+rVV10 was off by 0.38 eV on average (70% of their mean size), and too low in 16. On the same structures the error was 0.30 eV (55%) in rev-vdW-DF2, 0.28 eV (51%) in RPBE. RPBE has no dispersion term, so can put a state that dispersion binds, as it does a large adsorbed molecule, far too high. The methods' agreement is therefore also counted without it. A value “on a cluster” is a hybrid's on the slab, corrected to the named method on a cluster that is cut from it, and so isn't independent of that hybrid's."], "members": [{"member": "at the two atoms of one dimer (Ge–SiH₂CH₃ and Ge–H)", "r²SCAN+rVV10": 2.78, "CCSD(T) on a cluster": 2.92, "HSE06-D3(BJ)": 2.83, "rev-vdW-DF2": 2.61, "RPBE": 2.69, "ωB97M-V": 2.96}, {"member": "at the two atoms of one dimer (Si–SiH₂CH₃ and Si–H)", "r²SCAN+rVV10": 2.74, "CCSD(T) on a cluster": 2.89, "HSE06-D3(BJ)": 2.8, "rev-vdW-DF2": 2.58, "RPBE": 2.67, "ωB97M-V": 2.91}], "agreement": {"margin": 0.03, "all methods but CCSD(T) on a cluster and RPBE": {"on_each_member's_sign": {"agree": 2, "disagree": 0}, "on_each_pair's_order": {"agree": 0, "disagree": 0, "too_close_to_tell": 1}}, "all methods": {"on_each_member's_sign": {"agree": 2, "disagree": 0}, "on_each_pair's_order": {"agree": 0, "disagree": 0, "too_close_to_tell": 1}}, "HSE06-D3(BJ) against r²SCAN+rVV10": {"on_each_member's_sign": {"agree": 2, "disagree": 0}, "on_each_pair's_order": {"agree": 0, "disagree": 0, "too_close_to_tell": 1}, "mean_difference": 0.055, "mean_absolute_difference_as_percent_of_the_mean_size": 2.0, "mean_absolute_difference_in_changes_between_members_as_percent_of_their_mean_size": 25.0}, "rev-vdW-DF2 against r²SCAN+rVV10": {"on_each_member's_sign": {"agree": 2, "disagree": 0}, "on_each_pair's_order": {"agree": 0, "disagree": 0, "too_close_to_tell": 1}, "mean_difference": -0.165, "mean_absolute_difference_as_percent_of_the_mean_size": 6.0, "mean_absolute_difference_in_changes_between_members_as_percent_of_their_mean_size": 25.0}, "ωB97M-V against r²SCAN+rVV10": {"on_each_member's_sign": {"agree": 2, "disagree": 0}, "on_each_pair's_order": {"agree": 1, "disagree": 0}, "mean_difference": 0.175, "mean_absolute_difference_as_percent_of_the_mean_size": 6.3, "mean_absolute_difference_in_changes_between_members_as_percent_of_their_mean_size": 25.0}, "CCSD(T) on a cluster against r²SCAN+rVV10": {"on_each_member's_sign": {"agree": 2, "disagree": 0}, "on_each_pair's_order": {"agree": 0, "disagree": 0, "too_close_to_tell": 1}, "mean_difference": 0.145, "mean_absolute_difference_as_percent_of_the_mean_size": 5.3, "mean_absolute_difference_in_changes_between_members_as_percent_of_their_mean_size": 25.0}, "RPBE against r²SCAN+rVV10": {"on_each_member's_sign": {"agree": 2, "disagree": 0}, "on_each_pair's_order": {"agree": 0, "disagree": 0, "too_close_to_tell": 1}, "mean_difference": -0.08, "mean_absolute_difference_as_percent_of_the_mean_size": 2.9, "mean_absolute_difference_in_changes_between_members_as_percent_of_their_mean_size": 50.0}}}, {"quantity": "the largest rise on the whole way from the reactants to the products, any desorption included, in eV", "methods_and_checks": ["Plane-wave PAW DFT on slabs in the DFT code, with no zero-point terms. A learned potential proposed the structures, r²SCAN+rVV10 converged them, and any other method is a single point on those. This sort of step hasn't been checked against measurements. Where 17 of our saddles' energies from the gas were set against experiments, mostly for small molecules on silicon and metals, r²SCAN+rVV10 was off by 0.38 eV on average (70% of their mean size), and too low in 16. On the same structures the error was 0.30 eV (55%) in rev-vdW-DF2, 0.28 eV (51%) in RPBE. RPBE has no dispersion term, so can put a state that dispersion binds, as it does a large adsorbed molecule, far too high. The methods' agreement is therefore also counted without it. A value “on a cluster” is a hybrid's on the slab, corrected to the named method on a cluster that is cut from it, and so isn't independent of that hybrid's."], "members": [{"member": "at the two atoms of one dimer (Ge–SiH₂CH₃ and Ge–H)", "r²SCAN+rVV10": 2.78, "CCSD(T) on a cluster": 2.92, "HSE06-D3(BJ)": 2.83, "rev-vdW-DF2": 2.61, "RPBE": 2.69, "ωB97M-V": 2.96}, {"member": "at the two atoms of one dimer (Si–SiH₂CH₃ and Si–H)", "r²SCAN+rVV10": 2.74, "CCSD(T) on a cluster": 2.89, "HSE06-D3(BJ)": 2.8, "rev-vdW-DF2": 2.58, "RPBE": 2.67, "ωB97M-V": 2.91}], "agreement": {"margin": 0.03, "all methods but CCSD(T) on a cluster and RPBE": {"on_each_member's_sign": {"agree": 2, "disagree": 0}, "on_each_pair's_order": {"agree": 0, "disagree": 0, "too_close_to_tell": 1}}, "all methods": {"on_each_member's_sign": {"agree": 2, "disagree": 0}, "on_each_pair's_order": {"agree": 0, "disagree": 0, "too_close_to_tell": 1}}, "HSE06-D3(BJ) against r²SCAN+rVV10": {"on_each_member's_sign": {"agree": 2, "disagree": 0}, "on_each_pair's_order": {"agree": 0, "disagree": 0, "too_close_to_tell": 1}, "mean_difference": 0.055, "mean_absolute_difference_as_percent_of_the_mean_size": 2.0, "mean_absolute_difference_in_changes_between_members_as_percent_of_their_mean_size": 25.0}, "rev-vdW-DF2 against r²SCAN+rVV10": {"on_each_member's_sign": {"agree": 2, "disagree": 0}, "on_each_pair's_order": {"agree": 0, "disagree": 0, "too_close_to_tell": 1}, "mean_difference": -0.165, "mean_absolute_difference_as_percent_of_the_mean_size": 6.0, "mean_absolute_difference_in_changes_between_members_as_percent_of_their_mean_size": 25.0}, "ωB97M-V against r²SCAN+rVV10": {"on_each_member's_sign": {"agree": 2, "disagree": 0}, "on_each_pair's_order": {"agree": 1, "disagree": 0}, "mean_difference": 0.175, "mean_absolute_difference_as_percent_of_the_mean_size": 6.3, "mean_absolute_difference_in_changes_between_members_as_percent_of_their_mean_size": 25.0}, "CCSD(T) on a cluster against r²SCAN+rVV10": {"on_each_member's_sign": {"agree": 2, "disagree": 0}, "on_each_pair's_order": {"agree": 0, "disagree": 0, "too_close_to_tell": 1}, "mean_difference": 0.145, "mean_absolute_difference_as_percent_of_the_mean_size": 5.3, "mean_absolute_difference_in_changes_between_members_as_percent_of_their_mean_size": 25.0}, "RPBE against r²SCAN+rVV10": {"on_each_member's_sign": {"agree": 2, "disagree": 0}, "on_each_pair's_order": {"agree": 0, "disagree": 0, "too_close_to_tell": 1}, "mean_difference": -0.08, "mean_absolute_difference_as_percent_of_the_mean_size": 2.9, "mean_absolute_difference_in_changes_between_members_as_percent_of_their_mean_size": 50.0}}}, {"quantity": "the reaction energy, in eV", "methods_and_checks": ["Plane-wave PAW DFT on slabs in the DFT code, with no zero-point terms. A learned potential proposed the structures, r²SCAN+rVV10 converged them, and any other method is a single point on those. This sort of step hasn't been checked against measurements. Where 17 of our saddles' energies from the gas were set against experiments, mostly for small molecules on silicon and metals, r²SCAN+rVV10 was off by 0.38 eV on average (70% of their mean size), and too low in 16. On the same structures the error was 0.30 eV (55%) in rev-vdW-DF2, 0.28 eV (51%) in RPBE. RPBE has no dispersion term, so can put a state that dispersion binds, as it does a large adsorbed molecule, far too high. The methods' agreement is therefore also counted without it. A value “on a cluster” is a hybrid's on the slab, corrected to the named method on a cluster that is cut from it, and so isn't independent of that hybrid's."], "members": [{"member": "at the two atoms of one dimer (Ge–SiH₂CH₃ and Ge–H)", "r²SCAN+rVV10": 1.79, "CCSD(T) on a cluster": 1.85, "HSE06-D3(BJ)": 1.73, "rev-vdW-DF2": 1.58, "RPBE": 1.47, "ωB97M-V": 1.84}, {"member": "at the two atoms of one dimer (Si–SiH₂CH₃ and Si–H)", "r²SCAN+rVV10": 1.81, "CCSD(T) on a cluster": 1.88, "HSE06-D3(BJ)": 1.76, "rev-vdW-DF2": 1.64, "RPBE": 1.51, "ωB97M-V": 1.85}], "agreement": {"margin": 0.03, "all methods but CCSD(T) on a cluster and RPBE": {"on_each_member's_sign": {"agree": 2, "disagree": 0}, "on_each_pair's_order": {"agree": 0, "disagree": 0, "too_close_to_tell": 1}}, "all methods": {"on_each_member's_sign": {"agree": 2, "disagree": 0}, "on_each_pair's_order": {"agree": 0, "disagree": 0, "too_close_to_tell": 1}}, "HSE06-D3(BJ) against r²SCAN+rVV10": {"on_each_member's_sign": {"agree": 2, "disagree": 0}, "on_each_pair's_order": {"agree": 0, "disagree": 0, "too_close_to_tell": 1}, "mean_difference": -0.055, "mean_absolute_difference_as_percent_of_the_mean_size": 3.1, "mean_absolute_difference_in_changes_between_members_as_percent_of_their_mean_size": null}, "rev-vdW-DF2 against r²SCAN+rVV10": {"on_each_member's_sign": {"agree": 2, "disagree": 0}, "on_each_pair's_order": {"agree": 0, "disagree": 0, "too_close_to_tell": 1}, "mean_difference": -0.19, "mean_absolute_difference_as_percent_of_the_mean_size": 10.6, "mean_absolute_difference_in_changes_between_members_as_percent_of_their_mean_size": null}, "ωB97M-V against r²SCAN+rVV10": {"on_each_member's_sign": {"agree": 2, "disagree": 0}, "on_each_pair's_order": {"agree": 0, "disagree": 0, "too_close_to_tell": 1}, "mean_difference": 0.045, "mean_absolute_difference_as_percent_of_the_mean_size": 2.5, "mean_absolute_difference_in_changes_between_members_as_percent_of_their_mean_size": null}, "CCSD(T) on a cluster against r²SCAN+rVV10": {"on_each_member's_sign": {"agree": 2, "disagree": 0}, "on_each_pair's_order": {"agree": 0, "disagree": 0, "too_close_to_tell": 1}, "mean_difference": 0.065, "mean_absolute_difference_as_percent_of_the_mean_size": 3.6, "mean_absolute_difference_in_changes_between_members_as_percent_of_their_mean_size": null}, "RPBE against r²SCAN+rVV10": {"on_each_member's_sign": {"agree": 2, "disagree": 0}, "on_each_pair's_order": {"agree": 0, "disagree": 0, "too_close_to_tell": 1}, "mean_difference": -0.31, "mean_absolute_difference_as_percent_of_the_mean_size": 17.2, "mean_absolute_difference_in_changes_between_members_as_percent_of_their_mean_size": null}}}]}